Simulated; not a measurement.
{"formula": "NaLaFeWO6", "space_group": "P2_1", "property": "electric field gradients and quadrupole couplings", "method": {"name": "r²SCAN+U (U = 2.5 eV on Fe and 3 eV on W)", "program": "dft", "known_error": "In our tests on 74 crystals, none a known magnet or with a U, 83 quadrupole couplings lay typically 10% from the measured ones, but small ones can be far off, and in four salts with nearly degenerate d orbitals Fe's Mössbauer splittings were mostly 1.6 to 3 times too large."}, "notes": ["The gradients are for atoms at rest. Vzz is the tensor's principal value of largest size. A coupling is the size of eQVzz/h, for the isotope's tabulated quadrupole moment Q (Stone, IAEA, INDC(NDS)-0833, 2021). A site's number counts its element's sites in the structure's order.", "Spin–orbit coupling is left out, which can move the gradients at and beside W. In our tests it moved some heavy elements' by next to nothing, and Bi's in Bi₂Se₃ by over half.", "We haven't compared a gradient at W with measurement, so the known error doesn't cover it.", "The gradients are those of the magnetic state, whose order, uneven filling of the orbitals or slight distortion can give a site a gradient or an asymmetry that the structure's symmetry forbids. Where it makes a site's atoms differ, the largest is given. An NQR line leaves out the hyperfine field of that order, which would split it.", "The remaining notes are on the crystal's structure and ground state.", "In our tests on oxides, the gap in r²SCAN with a U missed measured ones by 0.5 eV on average, and was about as often too wide as too narrow.", "With spin–orbit coupling a gap in r²SCAN+U is usually too narrow, so it needn't be nearer the real one than the gap without.", "r²SCAN+U can choose the wrong magnetic order, or give one to a crystal that really has none."], "caution": "The crystal's structure or ground state is in some doubt; see the notes after the results.", "structure": {"cell": {"a": 5.594, "b": 5.629, "c": 7.818, "beta": 90.08}, "sites": [["Na", "2a", 0.2411, 0, 0.4997], ["La", "2a", 0.2555, 0.9378, -0.0006], ["Fe", "2a", 0.2506, 0.47, 0.2545], ["W", "2a", 0.2489, 0.4728, 0.7312], ["O", "2a", 0.0198, 0.777, 0.2804], ["O", "2a", 0.0629, 0.7508, 0.718], ["O", "2a", 0.1717, 0.4879, 0.9963], ["O", "2a", 0.3349, 0.4523, 0.507], ["O", "2a", 0.4556, 0.2117, 0.8018], ["O", "2a", 0.485, 0.1786, 0.1981]], "relaxed_in": "r²SCAN+U (U = 2.5 eV on Fe and 3 eV on W)", "starting_structure": "a calculated one from the Materials Project"}, "values": {"sites": {"Na": {"Vzz_1e21_V_per_m2": -0.62, "asymmetry": 0.52, "Vzz_axis": "at 38° to its shortest bond (to O)", "isotope": "23Na", "quadrupole_coupling_size_MHz": 1.55, "highest_NQR_line_MHz": 0.809}, "La": {"Vzz_1e21_V_per_m2": -11.5, "asymmetry": 0.18, "isotope": "139La", "quadrupole_coupling_size_MHz": 57.3, "highest_NQR_line_MHz": 12.2}, "Fe": {"Vzz_1e21_V_per_m2": 16.1, "asymmetry": 0.06}, "W": {"Vzz_1e21_V_per_m2": 15.3, "asymmetry": 0.06}, "O1": {"Vzz_1e21_V_per_m2": 1.78, "asymmetry": 0.1, "isotope": "17O", "quadrupole_coupling_size_MHz": 1.1, "highest_NQR_line_MHz": 0.329}, "O2": {"Vzz_1e21_V_per_m2": 2.47, "asymmetry": 0.67, "isotope": "17O", "quadrupole_coupling_size_MHz": 1.53, "highest_NQR_line_MHz": 0.428}, "O3": {"Vzz_1e21_V_per_m2": 3.74, "asymmetry": 0.38, "isotope": "17O", "quadrupole_coupling_size_MHz": 2.31, "highest_NQR_line_MHz": 0.676}, "O4": {"Vzz_1e21_V_per_m2": 2.04, "asymmetry": 0.26, "isotope": "17O", "quadrupole_coupling_size_MHz": 1.26, "highest_NQR_line_MHz": 0.374}, "O5": {"Vzz_1e21_V_per_m2": 3.14, "asymmetry": 0.42, "isotope": "17O", "quadrupole_coupling_size_MHz": 1.94, "highest_NQR_line_MHz": 0.565}, "O6": {"Vzz_1e21_V_per_m2": 3.52, "asymmetry": 0.4, "isotope": "17O", "quadrupole_coupling_size_MHz": 2.18, "highest_NQR_line_MHz": 0.636}}}, "ground_state": {"method": "r²SCAN+U", "program": "dft", "energy_above_hull_meV_per_atom": 0, "magnetic_order": "antiferromagnetic"}, "notes_on_the_results": {"notes": ["The remaining notes are on the crystal's structure and ground state.", "The lowest calculated mixture of competing phases rests on the fitted energy of Fe, with which that metal's compounds are usually off by 0.1 eV for each of its atoms, and seldom by over 0.3. Alloys and other metal-rich compounds of Fe are left out in r²SCAN+U, and one of them might lower the mixture.", "The electrons with a U may settle in several states, and this is the lowest that a search found in this cell.", "The ground state's band edges weren't searched for again with spin–orbit coupling, so its gap with that may be too wide."]}, "run_times": {"this_property": ["r²SCAN+U single point with electric field gradients (40 atoms, 80 k-points, spin-polarised): 89 s on 16 vCPUs (AMD EPYC)."]}}